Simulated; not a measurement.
{"formula": "Ca3C3Se", "space_group": "Cmmm", "property": "relaxed structure and formation energy", "method": {"name": "r²SCAN", "program": "dft", "known_error": "On alloys and other crystals with few anions or none in our tests, it missed measured formation enthalpies by 0.05 eV per atom and volumes by 1.5% on average. Its competing phases and elements may have used any of our builds. Put on one zero, their energies agreed within 0.13 meV per atom in nine of ten, but about one magnetic run in fifty ended in another state."}, "notes": ["A learned potential took the relaxation's first steps, and DFT finished it. No distortion of lower symmetry was looked for, except any that an order of spins or orbitals brings, so the crystal may be unstable against one.", "The hull is built from a list of measured and predicted phases of these elements, in the same method. Most of those were relaxed by a learned potential and then loosely by DFT, which in a few left the potential's cell as it was.", "A label such as Ca1 counts that element's sites, in the structure's order."], "caution": "Some of these results are doubtful; see the notes after them.", "values": {"formation_energy_eV_per_atom": -0.732, "energy_above_hull_meV_per_atom": 132, "cohesive_energy_eV_per_atom": 5.25, "band_gap_eV": 0.55, "gap_is_direct": false, "least_direct_gap_eV": 0.69, "density_g_per_cm3": 2.65, "volume_Å3_per_atom": 21.04, "magnetic_order": "none", "dimensions_of_bonding": 3, "is_polar": false, "nearest_neighbours_Å": {"C–C": 1.32, "Ca–C": 2.39, "Ca–Se": 2.77}, "neighbours": {"Ca1": "6 C (2 at 2.45 and 4 at 2.78 Å, the nearest two 180° apart) and 2 Se at 2.77 Å", "Ca2": "3 C (1 at 2.39 and 2 at 2.80 Å) and 2 Se at 2.98 Å [CaC₃Se₂ trigonal bipyramid; 2 more C at 3.25 Å]", "C1": "2 C at 1.32 Å (180° apart) and 2 Ca at 2.45 Å", "C2": "1 C at 1.32 Å and 5 Ca (1 at 2.39, 2 at 2.78 and 2 at 2.80 Å)", "Se": "6 Ca (2 at 2.77 and 4 at 2.98 Å)"}, "shortest_distances_of_other_pairs_Å": {"Ca–Ca": 3.4}, "lowest_mixture_of_other_formulas": [{"formula": "Ca2C3", "space_group": "C2/m", "share_of_atoms": 0.714, "formation_energy_eV_per_atom": -0.28, "structure_is_from": "our own calculations"}, {"formula": "CaSe", "space_group": "Fm-3m", "share_of_atoms": 0.286, "formation_energy_eV_per_atom": -2.324, "structure_is_from": "the Materials Project"}], "energy_above_that_mixture_meV_per_atom": 132}, "structure": {"cell": {"a": 5.548, "b": 10.838, "c": 4.898}, "sites": [["Ca", "2a", 0, 0, 0], ["Ca", "4j", 0, 0.343, 0.5], ["C", "2d", 0, 0, 0.5], ["C", "4j", 0, 0.1222, 0.5], ["Se", "2b", 0.5, 0, 0]], "relaxed_in": "r²SCAN", "before_relaxation": {"source": "a calculated one from the Open Quantum Materials Database", "space_group": "Cmmm", "cell": {"a": 5.565, "b": 10.873, "c": 4.911}, "sites": [["Ca", "2a", 0, 0, 0], ["Ca", "4j", 0, 0.3427, 0.5], ["C", "2d", 0, 0, 0.5], ["C", "4j", 0, 0.1225, 0.5], ["Se", "2b", 0.5, 0, 0]]}}, "notes_on_the_results": {"notes": ["With a gap as narrow as this crystal's, r²SCAN can put the wrong valley lowest, as it does in Ge.", "Through its 6 C and 2 Se, Ca1 shares faces with 2 Ca, edges with 8 Ca, and corners with 6 Ca. Through its 3 C and 2 Se, Ca2 shares edges with 7 Ca, and corners with 8 Ca (Ca–C/Se–Ca 110 to 180°).", "The formation energy is relative to fcc Ca, graphite and trigonal Se.", "Another structure of this formula, one from OQMD in space group P-6m2, lies 38 meV per atom below the crystal. That structure has a formation energy of −0.769 eV per atom and 19.0 Å³ per atom, and is listed with 7 atoms in its primitive cell. On its own mesh of k-points, that structure's gap is 1.5 eV in r²SCAN.", "No moments survive from a start with parallel spins.", "The band gap is indirect, from the zone-boundary point k = (0, 1, 0.5) to the zone-boundary point k = (0, 0, 0.5). The least direct gap lies at the zone-boundary point k = (0, 0, 0.5). Here k is in the reciprocal axes of the conventional cell.", "At its size, the gap in r²SCAN is typically 20 to 40% too narrow, by our tests, and can be under half the real one."]}, "run_times": {"relaxation_and_ground_state": ["The learned potential PET-MAD, first guess at the structure, which DFT may not use (7 atoms): 15 s on 4 vCPUs (AMD EPYC).", "r²SCAN single point, 2 runs (7 atoms): 14 s (72 k-points, spin-polarised) and 16 s (256 k-points) on 4 vCPUs (Intel Xeon).", "r²SCAN relaxation (7 atoms, 128 k-points, 5 steps): 18 s on 4 vCPUs (Intel Xeon).", "r²SCAN single point with band energies, 2 runs (7 atoms, 160 k-points): 11 s (bands at 14 k-points) and 26 s (bands at 140 k-points) on 4 vCPUs (Intel Xeon).", "Together these used 6.7 vCPU-minutes."]}}